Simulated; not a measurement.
{"formula": "PbBrCl", "space_group": "Pnma", "property": "Seebeck coefficient against doping and temperature", "of": {"carriers": "electrons"}, "method": {"name": "Boltzmann equation at a constant relaxation time, on r²SCAN's bands with spin–orbit coupling and without rVV10", "program": "The DFT code and BoltzTraP2 26.3.1", "known_error": "In our only tests with gaps over 1 eV in r²SCAN, on three oxides and TiCoSb, whose gaps reach 2.2 eV, it fell short of all 14 measured coefficients, typically by a third. Our checks add no k-points between the lines that a note describes, so a value can occasionally be off by several times what they show, above all where many bands cross near an edge, as in a supercell."}, "notes": ["Each mass is that of one parabolic band with as many electrons and the same conductivity or Seebeck coefficient.", "The values without an axis are for grains of all orientations side by side.", "While one sign of carrier conducts, the coefficient depends on how the relaxation time changes with energy, and not on its length. The second set of values has scattering in proportion to the density of states, which in doped crystals missed measurements by more, nearly always falling short, and sometimes had the wrong sign.", "Doping only moves the Fermi level in the static crystal's bands, which is crude at 10²¹ per cm³. Phonon drag and polarons are left out, and whether the crystal can be so doped or so heated isn't calculated.", "The remaining notes are on the crystal's structure and ground state.", "Without spin–orbit coupling, the gap in r²SCAN+rVV10 of a halide of Tl or Pb is typically about 10% too narrow.", "With spin–orbit coupling a gap in r²SCAN+rVV10 is usually too narrow, so it needn't be nearer the real one than the gap without."], "caution": "Some of these results are doubtful; see the notes after them.", "values": {"net_doping_per_cm3": [1e+18, 1e+19, 1e+20, 1e+21], "seebeck_coefficient_microvolt_per_K": {"300 K": [-651, -454, -261, -102], "600 K": [-742, -543, -346, -159], "900 K": [-786, -587, -389, -196]}, "seebeck_coefficient_with_scattering_by_density_of_states_microvolt_per_K": {"300 K": [-595, -397, -205, -65], "600 K": [-694, -496, -300, -129], "900 K": [-750, -552, -355, -170]}, "seebeck_coefficient_by_axis_microvolt_per_K": {"a": {"300 K": [-632, -435, -243, -89], "600 K": [-728, -530, -334, -152], "900 K": [-786, -587, -390, -203]}, "b": {"300 K": [-650, -452, -258, -91], "600 K": [-733, -535, -338, -151], "900 K": [-778, -579, -382, -189]}, "c": {"300 K": [-699, -501, -308, -145], "600 K": [-780, -582, -383, -182], "900 K": [-802, -603, -404, -201]}}, "conductivity_over_relaxation_time_1e18_per_ohm_m_s": {"300 K": [0.013, 0.13, 1.3, 11], "600 K": [0.011, 0.11, 1.1, 10], "900 K": [0.0099, 0.099, 0.98, 9.3]}, "conductivity_over_relaxation_time_by_axis_1e18_per_ohm_m_s": {"a": {"300 K": [0.012, 0.12, 1.2, 8.9], "600 K": [0.0091, 0.09, 0.89, 7.7], "900 K": [0.0078, 0.078, 0.77, 7.2]}, "b": {"300 K": [0.021, 0.21, 2.1, 18], "600 K": [0.017, 0.17, 1.7, 15], "900 K": [0.015, 0.15, 1.5, 14]}, "c": {"300 K": [0.0054, 0.055, 0.56, 7.3], "600 K": [0.0069, 0.069, 0.7, 7.5], "900 K": [0.007, 0.07, 0.7, 7.1]}}, "fermi_level_above_the_conduction_band_bottom_eV": {"300 K": [-0.13, -0.07, -0.01, 0.09], "600 K": [-0.32, -0.2, -0.08, 0.06], "900 K": [-0.53, -0.35, -0.17, 0.03]}, "conductivity_mass_in_electron_masses": {"300 K": [2.2, 2.2, 2.2, 2.5], "600 K": [2.5, 2.5, 2.6, 2.8], "900 K": [2.9, 2.9, 2.9, 3.0]}, "seebeck_mass_in_electron_masses": {"300 K": [3.4, 3.4, 3.4, 3.7], "600 K": [3.4, 3.4, 3.4, 3.3], "900 K": [3.2, 3.2, 3.2, 3.1]}, "highest_power_factor_over_relaxation_time_1e10_W_per_m_K2_s": {"300 K": 12, "600 K": 26, "900 K": 36}, "doping_at_that_power_factor_per_cm3": {"300 K": 6e+20, "600 K": 9e+20, "900 K": 1e+21}, "seebeck_coefficient_at_that_power_factor_microvolt_per_K": {"300 K": -134, "600 K": -165, "900 K": -196}, "gap_of_these_bands_eV": 3.2}, "structure": {"cell": {"a": 7.755, "b": 4.572, "c": 9.179}, "sites": [["Pb", "4c", 0.247, 0.25, 0.1045], ["Br", "4c", 0.4719, 0.25, 0.8318], ["Cl", "4c", 0.3585, 0.25, 0.4318]], "relaxed_in": "r²SCAN+rVV10", "starting_structure": "a calculated one from the Materials Project"}, "ground_state": {"method": "r²SCAN+rVV10", "program": "dft", "energy_above_hull_meV_per_atom": 0, "magnetic_order": "none"}, "notes_on_the_results": {"notes": ["The bands have a gap of 3.20 eV, against a gap of 3.91 eV without spin–orbit coupling.", "Within 0.3 eV of their bottom, the conduction bands have minima at Γ (one valley) and at a point near k = (0.35, 0.23, 0) (2 valleys, 0.08 eV higher). Here k is in the reciprocal axes of the conventional cell. Valleys with a barrier of under 15 meV between them count as one. Where two bands cross, the interpolation can make the crossing look like a valley.", "The sums count the calculated bands' states within 1.2 eV of the band edges, with BoltzTraP2's limit on the Fermi function's argument (fd._FD_XMAX) set to 60. For the second set, our script finds the mean squared velocity at each energy in bins of 0.005 meV, on up to eight randomly shifted k-meshes.", "BoltzTraP2 interpolated the bands from 747 k-points that symmetry leaves distinct, and misses further points near the edges by about 1 meV. The crystal's lattice planes lie up to 9.2 Å apart, so each k-point near a band edge was put on a line of 16 across the zone, at right angles to those planes. As a check, the sums were repeated with lines of half as many, and with a Fourier series that is smoother from one line to the next, each time with other random shifts. That changes the given tables of Seebeck coefficients and conductivities by 3% or less, with a coefficient's size taken as at least 86 μV/K and at most 500.", "The highest power factor is sought among the dopings of 10¹⁷ to 10²¹ per cm³ that give the coefficient the carriers' own sign, and leave the Fermi level within 0.5 eV of the gap. At 900 K it is still rising at one of those limits.", "The remaining notes are on the crystal's structure and ground state.", "Learned potentials relaxed some other structures of this formula and put them higher, and DFT didn't calculate them, so one may still be lower."]}, "run_times": {"this_property": ["r²SCAN single point, 2 runs (12 atoms): 8 s (45 k-points) and 11 s (112 k-points) on 4 vCPUs (AMD EPYC).", "r²SCAN single point with band energies (12 atoms, 45 k-points, bands at 68 k-points): 8 s on 16 vCPUs (AMD EPYC).", "r²SCAN single point with band energies, 3 runs (12 atoms, 45 k-points): from 11 s (bands at 10 k-points) to 14 s (bands at 49 k-points) on 4 vCPUs (AMD EPYC), summing to 38 s.", "r²SCAN+SOC single point with band energies (12 atoms, 45 k-points, bands at 32 k-points): 49 s on 4 vCPUs (AMD EPYC).", "r²SCAN+SOC single point with band energies, 2 runs (12 atoms, 45 k-points): 12 s (bands at 32 k-points) and 47 s (bands at 145 k-points) on 16 vCPUs (AMD EPYC).", "r²SCAN+SOC single point with band energies, 3 runs (12 atoms, 45 k-points): from 1.7 min (bands at 195 k-points) to 7.3 min (bands at 194 k-points) on 16 vCPUs (Intel Xeon), summing to 11 min.", "BoltzTraP2, band interpolation and Boltzmann transport, 3 runs (12 atoms, 17 bands): from 16 s (747 irreducible k-points) to 17 s (405 irreducible k-points) on 4 vCPUs (AMD EPYC), summing to 49 s.", "BoltzTraP2, band interpolation and search for valleys (12 atoms, 17 bands, 169 irreducible k-points): 4 s on 4 vCPUs (AMD EPYC).", "Together these used 3.4 vCPU-hours."]}}